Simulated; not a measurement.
{"material": "AlN with Ca on 8.33% of the cation sites and Si on 8.33% of the cation sites, as a (0001) film at -2% biaxial strain", "wanted": "its permittivity, stiffness and piezoelectric constants", "series": ["AlN with 4 X on cation sites and 4 Si on cation sites, in a cell of 48 formula units, as a film at -2% strain: the element X changes", "AlN with 4 Ca on cation sites and 4 X on cation sites, in a cell of 48 formula units, as a film at -2% strain: the element X changes", "AlN with 4 Ca on cation sites and 4 Si on cation sites, in a cell of 48 formula units, as a film: the strain changes", "AlN with n Ca on cation sites and n Si on cation sites, in a cell of 48 formula units, as a film at -2% strain: the number n changes"], "method": "Plane-wave PAW DFT in our DFT code, at 0 K, in a neutral periodic cell of 48 formula units, Al40Ca4Si4N48, with a smooth cutoff centred at 570 eV (510 in HSE06). Structures were searched with the learned potential PET-MAD, and relaxed on the forces of r²SCAN+rVV10. The cations are in one fixed quasi-random arrangement. The film is a bulk cell with no surfaces, whose plane is held at this strain from the same composition's stress-free wurtzite phase (positive is tensile). Its height is free. Values in r²SCAN, PBEsol and LDA are each relaxed again in that functional, on its own lattice. Gaps are between the last filled and the first empty level on four k-points that include Γ, after a search for lower electronic states, and HSE06's are on the r²SCAN+rVV10 structures. Optical permittivities and Born charges are by perturbation theory, on k-points that our DFT code refines. The ions' harmonic response, the stiffness and the Berry phases are by finite differences on the k-point (¼, ¼, ¼).", "definitions": "Permittivities are relative and at fixed strain, stiffnesses are at fixed field, and piezoelectric constants are the proper ones. All are those of one domain, with no part from moving walls, hopping defects or a change of phase. Axis 3 is c, from a cation to the anion that it bonds along c, and the tensors are averaged about it. d33f = e33/C33 and e31f = e31 − e33·C13/C33 are a clamped film's, kt² = e33²/(e33² + ε₀·ε33·C33), and the sound speed is the longitudinal one at open circuit. Stiffnesses are the slopes of the stress in the strained state, and C13 is that of σ3. The effective polar frequency is that at which one vibration with all the Born charges' strength would give the ions' part of the permittivity. The shifts are means along axis 3, for a field or a strain along it, and linearity is tested only there. Coordinations are Hoppe's effective ones.", "known_errors": ["Mean errors of r²SCAN+rVV10 against measurements at room temperature, with marks that were set beforehand: undoped wurtzites' stiffness, 5% on 15 values (mark 10%); undoped wurtzites' piezoelectric constants, 17% on 6 values (mark 20%); undoped wurtzites' static permittivity, 8% on 5 values (mark 15%); AlScN's stiffness, 5% on 14 values (mark 10%) and 8% on 6 changes with doping (mark 50%); AlScN's piezoelectric constants e, 10% on 11 values (mark 20%) and 22% on 2 changes with doping (mark 50%); AlScN's piezoelectric constants d, 13% on 7 values (mark 30%); d33 in wurtzite alloys other than AlScN, 57% on 4 values (mark 30%), which misses; their gain in d33, 37% on 6 changes with doping (mark 50%); AlN alloys' coupling, 36% on 7 values (mark 30%) and 65% on 2 changes with doping (mark 50%), which misses; AlN alloys' sound speed, 6% on 5 values (mark 7%) and 20% on 3 changes with doping (mark 50%); AlN alloys' static permittivity, 19% on 8 values (mark 20%); wurtzites' optical permittivity, 12% on 11 values (mark 10%) and 37% on 5 changes with doping (mark 50%), which misses.", "For AlN and its alloys alone, the sizes were off by these amounts: static permittivity −35 to +15% (9 values); constants e −13 to +24% (14 values); constants d −22 to +28% (9 values); coupling −4 to +94% (7 values); stiffness −16 to +14% (19 values); optical permittivity −6 to −3% (3 values).", "Most alloys' measured values are films' or resonators', and laboratories differ by up to about half, so that error may not all be the method's. Strained films, GaN's piezoelectric constants and hosts other than AlN, GaN and ZnO weren't checked against measurements.", "Against denser k-meshes, in three alloys, the semilocal permittivities, stiffnesses and e33 moved by 0.2% at most, and the shears' e by under 2%.", "In 8 polar cells VASP, along our DFT code's patterns of shifts, differed on average by 12.6% in the ions' part of ε33, 1.2% in e33 and 0.3% in C33.", "In 12 nitride alloys, the standard deviation between two or three quasi-random arrangements was 0 to 8% in e33, 1 to 12% in d33f and 0 to 5% in ε33."], "phases": {"wurtzite": {"static_permittivity_33": {"r²SCAN+rVV10": 9.66, "r²SCAN": 9.68, "PBEsol": 10.33, "LDA": 10.1}, "static_permittivity_11": {"r²SCAN+rVV10": 8.08, "r²SCAN": 8.1, "PBEsol": 8.63, "LDA": 8.44}, "optical_permittivity_33": {"r²SCAN+rVV10": 4.54, "r²SCAN": 4.52, "PBEsol": 4.95, "LDA": 4.86}, "optical_permittivity_11": {"r²SCAN+rVV10": 4.31, "r²SCAN": 4.3, "PBEsol": 4.69, "LDA": 4.61}, "e33_C_per_m2": {"r²SCAN+rVV10": 1.13, "r²SCAN": 1.08, "PBEsol": 1.2, "LDA": 1.27}, "e31_C_per_m2": {"r²SCAN+rVV10": -0.62, "r²SCAN": -0.61, "PBEsol": -0.65, "LDA": -0.67}, "e15_C_per_m2": {"r²SCAN+rVV10": -0.53, "r²SCAN": -0.51, "PBEsol": -0.55, "LDA": -0.58}, "d33f_pm_per_V": {"r²SCAN+rVV10": 2.97, "r²SCAN": 2.84, "PBEsol": 3.36, "LDA": 3.41}, "e31f_C_per_m2": {"r²SCAN+rVV10": -0.96, "r²SCAN": -0.93, "PBEsol": -1.03, "LDA": -1.08}, "thickness_coupling_kt2_percent": {"r²SCAN+rVV10": 3.8, "r²SCAN": 3.5, "PBEsol": 4.2, "LDA": 4.6}, "C33_GPa": {"r²SCAN+rVV10": 382, "r²SCAN": 380, "PBEsol": 356, "LDA": 373}, "C11_GPa": {"r²SCAN+rVV10": 388, "r²SCAN": 387, "PBEsol": 360, "LDA": 377}, "C12_GPa": {"r²SCAN+rVV10": 157, "r²SCAN": 155, "PBEsol": 151, "LDA": 160}, "C13_GPa": {"r²SCAN+rVV10": 115, "r²SCAN": 113, "PBEsol": 113, "LDA": 120}, "C44_GPa": {"r²SCAN+rVV10": 94, "r²SCAN": 95, "PBEsol": 86, "LDA": 89}, "sound_speed_along_c_km_per_s": {"r²SCAN+rVV10": 10.89, "r²SCAN": 10.87, "PBEsol": 10.57, "LDA": 10.72}, "gap_eV": {"r²SCAN+rVV10": 3.74, "r²SCAN": 3.75, "PBEsol": 3.09, "LDA": 3.32, "HSE06": 4.54}, "lattice_constants_A": {"r²SCAN+rVV10": [3.078, 5.099], "r²SCAN": [3.082, 5.105], "PBEsol": [3.086, 5.109], "LDA": [3.061, 5.068]}, "what_explains_them_in_r²SCAN+rVV10": {"c_over_a": 1.657, "mean_u": 0.3758, "least_and_most_buckling_of_a_column_A": [0.43, 0.76], "volume_per_cation_site_A3": 20.92, "density_g_per_cm3": 3.348, "by_element": {"Al": {"coordination": 3.9, "bond_A": 1.874, "bader_charge_e": 2.5, "born_charge_11_33_e": [2.54, 2.68], "shift_against_N_pm_per_MV_per_cm": 0.23, "shift_against_N_pm_per_percent_of_strain": 0.73}, "Ca": {"coordination": 4.0, "bond_A": 2.201, "bader_charge_e": 1.41, "born_charge_11_33_e": [2.19, 2.22], "shift_against_N_pm_per_MV_per_cm": 0.13, "shift_against_N_pm_per_percent_of_strain": 1.81}, "Si": {"coordination": 3.9, "bond_A": 1.773, "bader_charge_e": 3.15, "born_charge_11_33_e": [3.1, 3.31], "shift_against_N_pm_per_MV_per_cm": 0.17, "shift_against_N_pm_per_percent_of_strain": 0.63}, "N": {"coordination": 3.7, "bond_A": 1.866, "bader_charge_e": -2.46, "born_charge_11_33_e": [-2.56, -2.7]}}, "mean_stress_in_the_plane_GPa": -8.9, "effective_polar_frequency_11_33_per_cm": [665, 601], "ions'_part_of_the_permittivity_33": {"linear": 5.13, "between fields of ±1 MV/cm": 5.13}, "with_the_ions_clamped": {"e33_C_per_m2": -0.53, "C33_GPa": 488}, "ions'_part_of_e33_C_per_m2": {"linear": 1.67, "between strains of ±0.5%": 1.67}}}}, "changes": {"from": "AlN with Ca on 8.33% of the cation sites and Si on 8.33% of the cation sites, as a (0001) film at 0% biaxial strain", "the wurtzite phase's static permittivity along c": {"r²SCAN+rVV10": -0.29, "r²SCAN": -0.28, "PBEsol": -0.32, "LDA": -0.31, "methods_agree_on_the_sign": "yes"}, "the wurtzite phase's e33, in C/m²": {"r²SCAN+rVV10": -0.39, "r²SCAN": -0.38, "PBEsol": -0.39, "LDA": -0.4, "methods_agree_on_the_sign": "yes"}, "the wurtzite phase's d33 with its plane clamped, in pm/V": {"r²SCAN+rVV10": -1.59, "r²SCAN": -1.57, "PBEsol": -1.82, "LDA": -1.78, "methods_agree_on_the_sign": "yes"}, "the wurtzite phase's thickness coupling kt², in %": {"r²SCAN+rVV10": -3.5, "r²SCAN": -3.3, "PBEsol": -3.8, "LDA": -4.0, "methods_agree_on_the_sign": "yes"}, "the wurtzite phase's C33, in GPa": {"r²SCAN+rVV10": 49, "r²SCAN": 48, "PBEsol": 49, "LDA": 52, "methods_agree_on_the_sign": "yes"}}, "r²SCAN+rVV10_structure_of_the_wurtzite_phase": {"cell_A": [[9.234, 0.0, 0.0], [0.0, 10.662, 0.0], [0.0, 0.0, 10.198]], "fractional_positions": {"Al": "0.0000 0.9984 0.9988; 0.1655 0.2491 0.9959; 0.9999 0.1669 0.2476; 0.1618 0.4120 0.2527; 0.9996 0.9993 0.4991; 0.1665 0.2534 0.4992; 0.9969 0.1673 0.7478; 0.1660 0.4128 0.7421; 0.0037 0.4993 0.9953; 0.1666 0.7496 0.0068; 0.9973 0.6643 0.2542; 0.1654 0.9181 0.2482; 0.9988 0.5017 0.5029; 0.1562 0.7515 0.4978; 0.9994 0.6681 0.7488; 0.1581 0.9164 0.7574; 0.3332 0.9952 0.9913; 0.5001 0.2553 0.0076; 0.3317 0.1674 0.2440; 0.4992 0.4164 0.2416; 0.4948 0.2524 0.4934; 0.3330 0.1603 0.7550; 0.3271 0.5004 0.0152; 0.4995 0.7423 0.0046; 0.5035 0.9192 0.2529; 0.5078 0.7494 0.4954; 0.5032 0.9124 0.7540; 0.8311 0.2592 0.9919; 0.6659 0.1668 0.2571; 0.6673 0.9984 0.5017; 0.8341 0.2485 0.4982; 0.6648 0.1686 0.7394; 0.8363 0.4195 0.7467; 0.6719 0.5035 0.0044; 0.8360 0.7480 0.9938; 0.8323 0.9190 0.2580; 0.6681 0.5007 0.4962; 0.8350 0.7512 0.5026; 0.6741 0.6690 0.7444; 0.8396 0.9149 0.7459", "Ca": "0.3326 0.0059 0.5095; 0.5032 0.4082 0.7630; 0.3340 0.6692 0.7553; 0.6698 0.0089 0.9909", "Si": "0.3312 0.6627 0.2525; 0.3294 0.4960 0.4924; 0.8369 0.4169 0.2513; 0.6715 0.6661 0.2551", "N": "0.9959 0.0003 0.1860; 0.1629 0.2518 0.1817; 0.0003 0.1687 0.4342; 0.1661 0.4234 0.4356; 0.0003 0.0053 0.6851; 0.1654 0.2455 0.6877; 0.9954 0.1678 0.9376; 0.1704 0.4164 0.9349; 0.9914 0.4952 0.1901; 0.1731 0.7421 0.1981; 0.9943 0.6618 0.4360; 0.1457 0.9067 0.4248; 0.0022 0.4998 0.6877; 0.1439 0.7621 0.6770; 0.0044 0.6635 0.9415; 0.1631 0.9132 0.9472; 0.3348 0.9972 0.1863; 0.5033 0.2486 0.1922; 0.3279 0.1942 0.4199; 0.4941 0.4266 0.4333; 0.3297 0.9927 0.7259; 0.4926 0.2231 0.6696; 0.3360 0.1699 0.9438; 0.4986 0.4259 0.9878; 0.3249 0.5058 0.2037; 0.5032 0.7333 0.2005; 0.3322 0.6582 0.4301; 0.5181 0.9055 0.4298; 0.3165 0.4874 0.6548; 0.5254 0.7576 0.6722; 0.3300 0.6625 0.9737; 0.4847 0.8966 0.9367; 0.6701 0.0024 0.2080; 0.8308 0.2631 0.1888; 0.6671 0.1699 0.4403; 0.8352 0.4152 0.4245; 0.6712 0.9995 0.6932; 0.8349 0.2547 0.6823; 0.6619 0.2043 0.9188; 0.8363 0.4246 0.9361; 0.6818 0.5063 0.1996; 0.8238 0.7458 0.1911; 0.6726 0.6637 0.4249; 0.8342 0.9160 0.4430; 0.6880 0.5096 0.6738; 0.8372 0.7497 0.6859; 0.6676 0.6648 0.9375; 0.8574 0.9031 0.9264"}}, "run_times": ["one phase's search with PET-MAD, and its r²SCAN+rVV10 relaxations in our DFT code, 2 runs (96 atoms): 128 to 129 s each on 8 vCPUs (AMD EPYC).", "one phase's r²SCAN+rVV10 relaxations in our DFT code as a clamped film, with starts and steps from PET-MAD (96 atoms): 200 s on 8 vCPUs (Intel Xeon).", "r²SCAN+rVV10 relaxations and responses to fields and strains, for 1 phase, in our DFT code (96 atoms): 492 s on 16 vCPUs (AMD EPYC).", "the phases relaxed again in r²SCAN, in our DFT code, with steps from PET-MAD (96 atoms): 71 s on 8 vCPUs (Intel Xeon).", "r²SCAN relaxations and responses to fields and strains, for 1 phase, in our DFT code (96 atoms): 328 s on 16 vCPUs (AMD EPYC).", "the phases relaxed again in PBEsol, in our DFT code, with steps from PET-MAD (96 atoms): 92 s on 8 vCPUs (Intel Xeon).", "PBEsol relaxations and responses to fields and strains, for 1 phase, in our DFT code (96 atoms): 1,136 s on 16 vCPUs (Intel Xeon).", "the phases relaxed again in LDA, in our DFT code, with steps from PET-MAD (96 atoms): 52 s on 8 vCPUs (AMD EPYC).", "LDA relaxations and responses to fields and strains, for 1 phase, in our DFT code (96 atoms): 188 s on 16 vCPUs (AMD EPYC).", "HSE06 single points in our DFT code, with a search for lower electronic states (96 atoms): 138 s on 16 vCPUs (AMD EPYC)."]}